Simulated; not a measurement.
{"formula": "FeNi5Al2", "space_group": "Pbam", "property": "magnetic moments under pressure", "method": {"name": "r²SCAN, from cells of slightly less and more volume with the shape and atoms relaxed, at 0 K", "program": "dft", "known_error": "In our tests of r²SCAN on three strongly magnetic metals, the net moment's fall with pressure was within 12% of the measured one in two of them, but three times too small in YFe₂, and in 29 crystals whose d ln m/d ln V was 1 or more, another meta-GGA found no magnetic order in half, and typically differed by a factor of two in the rest."}, "notes": ["The remaining notes are on the crystal's structure and ground state.", "r²SCAN puts the magnetic metals Cr, Fe and Co too low in energy beside many of their compounds, so one that has been made can seem unstable, most of all where that element is among its competing phases.", "r²SCAN can give a metal moments that are too large, or that the real one lacks, and can choose the wrong order."], "structure": {"cell": {"a": 4.976, "b": 9.944, "c": 3.628}, "sites": [["Fe", "2a", 0, 0, 0], ["Ni", "2c", 0, 0.5, 0], ["Ni", "4g", 0.036, 0.2471, 0], ["Ni", "4h", 0.22, 0.8831, 0.5], ["Al", "4h", 0.2107, 0.6355, 0.5]], "relaxed_in": "r²SCAN", "starting_structure": "a calculated one from the Alexandria database"}, "values": {"log_moment_slope_with_log_volume": 0.56, "hydrostatic_bulk_modulus_GPa": 193}, "ground_state": {"method": "r²SCAN", "program": "dft", "energy_above_hull_meV_per_atom": 17, "magnetic_order": "ferromagnetic"}, "notes_on_the_results": {"notes": ["With 2% less and more volume (steps of 0.02 in ln V), and the shape and atoms relaxed, in the same magnetic order, the pressure changes by +4.04 and −3.68 GPa, which is a bulk modulus of 193 GPa. Each 1% of volume changes a by 0.33%, b by 0.32% and c by 0.35%.", "The integral of the spin density's size, which is 0.65 μB per atom, changes by −1.12% when squeezed and by +1.14% when stretched, so d ln m/d ln V is 0.56. The net moment changes by −0.031 and +0.031 μB per formula unit."]}, "run_times": {"this_property": ["r²SCAN relaxation in a fixed cell, 8 runs (16 atoms, 512 k-points, spin-polarised): from 25 s (1 step) to 81 s (3 steps) on 16 vCPUs, summing to 7.3 min."]}}